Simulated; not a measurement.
{"formula": "KCd3Cl7·4H2O", "space_group": "P2_1/m", "property": "effective masses", "method": {"name": "r²SCAN+rVV10 without spin–orbit coupling or phonons, as the bare bands' conductivity masses, averaged over each edge's carriers at 300 K", "program": "The DFT code and BoltzTraP2 26.3.1", "known_error": "We have no test on bands as narrow as its holes', whose masses depend strongly on the functional, and whose real carriers often hop as small polarons, while in our tests the electrons' masses of 12 semiconductors were 8% off HSE06's."}, "notes": ["The layers lie in the ab plane.", "A carrier's mass is the harmonic mean over directions.", "The distance to the next band is the least at one k-point, among the states within 0.1 eV of the edge.", "Coordinates of k are in the reciprocal axes of the conventional cell.", "The remaining notes are on the crystal's structure and ground state.", "The gap in r²SCAN+rVV10 is typically 20 to 30% too narrow, by our tests."], "values": {"electron_mass_mₑ": 0.44, "electron_masses_by_direction_mₑ": {"along b": 0.41, "at 18° from a": 0.42, "at 18° from the normal to the ab plane": 0.5}, "electron_mass_within_layers_mₑ": 0.42, "electron_density_of_states_mass_mₑ": 0.43, "effective_density_of_conduction_states_at_300_K_per_cm3": 7.2e+18, "conduction_bottom_at": "Γ", "distance_to_the_next_conduction_band_eV": 0.59, "hole_mass_mₑ": 3.4, "hole_masses_by_direction_mₑ": {"along b": 1.5, "at 13° from the normal to the ab plane": 5.0, "at 13° from a": 42}, "hole_mass_within_layers_mₑ": 2.9, "hole_density_of_states_mass_mₑ": 5.4, "effective_density_of_valence_states_at_300_K_per_cm3": 3.2e+20, "valence_top_at": "zone-boundary point k = (0.5, 0, 0)", "distance_to_the_next_valence_band_eV": 0.0}, "structure": {"cell": {"a": 6.636, "b": 15.994, "c": 6.87, "beta": 91.26}, "sites": [["K", "2e", 0.041, 0.25, 0.6704], ["Cd", "2a", 0, 0, 0], ["Cd", "4f", 0.4955, 0.0956, 0.8305], ["O", "2e", 0.4751, 0.25, 0.3407], ["O", "2e", 0.8781, 0.25, 0.3074], ["O", "4f", 0.3164, 0.1248, 0.5472], ["H", "2e", 0.4188, 0.25, 0.2093], ["H", "2e", 0.623, 0.25, 0.3249], ["H", "4f", 0.0802, 0.7024, 0.7694], ["H", "4f", 0.2735, 0.0755, 0.4737], ["H", "4f", 0.3877, 0.1621, 0.4566], ["Cl", "2e", 0.6174, 0.25, 0.8481], ["Cl", "4f", 0.1778, 0.1415, 0.0333], ["Cl", "4f", 0.1751, 0.55, 0.3293], ["Cl", "4f", 0.3315, 0.5561, 0.8265]], "relaxed_in": "r²SCAN+rVV10", "starting_structure": "a measured one from the Crystallography Open Database"}, "ground_state": {"method": "r²SCAN+rVV10", "program": "dft", "energy_above_hull_meV_per_atom": 0, "magnetic_order": "none"}, "run_times": {"this_property": ["r²SCAN+rVV10 single point with band energies, 7 runs (46 atoms, 16 k-points): from 11 s (bands at 1 k-point) to 2.3 min (bands at 320 k-points) on 16 vCPUs (AMD EPYC), summing to 8.0 min.", "BoltzTraP2, band interpolation and Boltzmann transport (46 atoms, 12 bands, 596 irreducible k-points): 14 s on 4 vCPUs (Intel Xeon).", "Together these used 2.1 vCPU-hours."]}}